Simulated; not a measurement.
{"formula": "V3AsTe3", "space_group": "P6_3/m", "property": "lattice thermal conductivity", "of": {"temperature_K": 600}, "method": {"name": "the phonons' Boltzmann equation with three-phonon, four-phonon and isotope scattering but none by spins, and wave-like tunnelling between branches, on forces from r²SCAN", "program": "The DFT code, phono3py 4.13 and FourPhonon 1.3, with our own scripts for the force constants", "known_error": "In our test of r²SCAN near 300 K on 44 crystals that are bonded in three dimensions, it lay typically 13% above single crystals' measured values and 50% above polycrystals', and one in ten was off by a factor of 2. None of those was a metal or a magnet, or held hydrogen."}, "notes": ["The crystal is taken as perfectly ordered, and any mixing of its elements on one kind of site, as in a solid solution, would usually lower the conductivity, and greatly if their masses differ widely.", "The conductivity is a mean over directions, for the perfect lattice as it is at 0 K, whether or not that survives to this temperature.", "The forces are those of the antiferromagnetic state that was calculated, at 0 K. Heat that the spins carry is left out, and so is their scattering of phonons. That scattering would lower the lattice's part, above all where the spins are disordered. In our test at 300 K, MnF₂, MnO and MnTe, and NiO and Fe₂O₃ with a U, came out at 0.7 to 1.4 times their measured conductivities, but Cr₂O₃ at 3.4 times.", "The strongest bonds set the cubic forces' share, which says little of a loosely held atom.", "The carriers' medians are weighted by the heat that each mode carries, and that of the free path needn't be the product of the other two. These medians follow whichever modes still carry the heat, so more scattering can raise them.", "Branches are counted from the lowest at each wavevector.", "The phonons' mesh has 425 wavevectors, and a listed mode's share of the heat is that of all its equivalent wavevectors together. The modes nearest Γ also stand for the longer waves that the mesh misses, so their shares, and those of the lowest frequencies, depend on the mesh.", "Tunnelling between branches is in the conductivity, and is left out of the shares of the heat and of the medians.", "The heat capacity and the diffusivity too are the vibrations' alone.", "Wavevectors q are in the reciprocal axes of the conventional cell.", "The values leave out spin–orbit coupling.", "The remaining notes are on the crystal's structure and ground state.", "r²SCAN can choose the wrong magnetic order, or give one to a crystal that really has none."], "caution": "Some of these results are doubtful; see the notes after them.", "values": {"conductivity_W_per_m_K": 2.0, "conductivity_by_axis_W_per_m_K": {"a": 1.6, "b": 1.6, "c": 2.8}, "isotopically_pure_conductivity_W_per_m_K": 2.0, "conductivity_in_100_nm_grains_W_per_m_K": 1.4, "conductivity_by_axis_within_one_100_nm_grain_W_per_m_K": {"a": 1.1, "b": 1.1, "c": 2.1}, "frequency_below_which_heat_is_carried_in_100_nm_grains_cm-1": {"50%": 47, "90%": 114}, "percent_of_heat_by_the_lowest_three_branches_in_100_nm_grains": 62, "lattice_thermal_diffusivity_mm2_per_s": 1.2, "isochoric_heat_capacity_MJ_per_m3_K": 1.68, "heat_carriers": {"median_free_path_nm": 29, "median_speed_km_per_s": 2.2, "median_lifetime_ps": 12, "percent_of_heat_capacity_that_carries_half_the_heat": 0.66}, "frequency_below_which_heat_is_carried_cm-1": {"50%": 36, "90%": 101}, "percent_of_heat_by_frequency_cm-1": {"0 to 20": 8, "20 to 40": 46, "40 to 60": 17, "60 to 80": 11, "80 to 100": 7, "100 to 120": 4, "120 to 140": 2, "over 140": 4}, "percent_of_heat_by_branch": {"1": 22, "2": 24, "3": 26, "4": 4, "5": 4, "6": 3, "7 to 42": 16}, "modes_that_carry_the_most_heat": [{"branch": 3, "at": "q = (1/5, 0, 0)", "equivalent_wavevectors": 6, "frequency_cm-1": 27, "speed_km_per_s": 3.5, "lifetime_ps": 38, "percent_of_heat": 8.6}, {"branch": 3, "at": "q = (1/5, 0, 1/17)", "equivalent_wavevectors": 12, "frequency_cm-1": 36, "speed_km_per_s": 3.7, "lifetime_ps": 16, "percent_of_heat": 6.4}, {"branch": 2, "at": "q = (1/5, 0, 0)", "equivalent_wavevectors": 6, "frequency_cm-1": 20, "speed_km_per_s": 2.6, "lifetime_ps": 41, "percent_of_heat": 5.1}, {"branch": 1, "at": "q = (1/5, 0, 1/17)", "equivalent_wavevectors": 12, "frequency_cm-1": 21, "speed_km_per_s": 2.2, "lifetime_ps": 34, "percent_of_heat": 4.9}, {"branch": 2, "at": "q = (1/5, 0, 1/17)", "equivalent_wavevectors": 12, "frequency_cm-1": 22, "speed_km_per_s": 2.4, "lifetime_ps": 28, "percent_of_heat": 4.8}, {"branch": 1, "at": "q = (1/5, 0, 0)", "equivalent_wavevectors": 6, "frequency_cm-1": 17, "speed_km_per_s": 2.0, "lifetime_ps": 48, "percent_of_heat": 3.5}, {"branch": 3, "at": "q = (1/5, 0, 2/17)", "equivalent_wavevectors": 12, "frequency_cm-1": 51, "speed_km_per_s": 3.6, "lifetime_ps": 8.6, "percent_of_heat": 2.5}, {"branch": 3, "at": "q = (0, 0, 1/17)", "equivalent_wavevectors": 2, "frequency_cm-1": 22, "speed_km_per_s": 4.1, "lifetime_ps": 34, "percent_of_heat": 2.4}], "heat_capacity_weighted_anharmonic_linewidth_percent_of_frequency": 2.5, "cubic_forces_at_classical_thermal_displacements_percent_of_harmonic": 25, "four_phonon_percent_of_heat_carrying_phonons_scattering": 6, "tunnelling_percent_of_conductivity": 7}, "structure": {"cell": {"a": 10.205, "c": 3.775}, "sites": [["V", "6h", 0.5073, 0.1584, 0.25], ["As", "2c", "1/3", "2/3", 0.25], ["Te", "6h", 0.3436, 0.3097, 0.25]], "relaxed_in": "r²SCAN", "starting_structure": "a calculated one, made by putting other elements into a structure from the Materials Project or the Crystallography Open Database and relaxing it with the learned potential PET-OMat"}, "ground_state": {"method": "r²SCAN", "program": "dft", "energy_above_hull_meV_per_atom": 38, "magnetic_order": "antiferromagnetic"}, "notes_on_the_results": {"notes": ["Those differ slightly, which adds to the error of any difference between the runs, and can by itself fail a check.", "The force constants were fitted to the forces in 86 randomly displaced supercells, without the long-range forces of Born charges, which couldn't be calculated.", "The conductivity would be 6% higher without four-phonon scattering, and unchanged in the relaxation-time approximation.", "Our own correction for the longest sound waves, which phono3py's mesh samples poorly, gives 15% of the conductivity.", "The grains' walls are taken to scatter every phonon. The conductivity in grains includes 0.15 W/(m K) of tunnelling, which was calculated again with the walls' scattering added to the modes' widths. The values by axis within one grain include tunnelling.", "Tunnelling isn't calculated again for the mean values without four-phonon scattering and with one isotope of each element, but is held at 0.15 W/(m K).", "By the fitted force constants, the lowest optical mode at Γ is 64 cm⁻¹, moving the atoms mostly perpendicular to c, with 86% of its kinetic energy on Te and 14% on V; and the lowest mode of the waves that double the cell, at M, is 29 cm⁻¹, moving the atoms mostly perpendicular to c, with 65% of its kinetic energy on Te, 23% on V and 12% on As. Under 40 cm⁻¹ the fit can be off by tens of cm⁻¹, and can hide a weak instability. A mode can be low because its atoms are heavy, so these shares needn't show which atom is held most loosely.", "A separate calculation of its harmonic spectrum, by frozen waves, found no imaginary mode at its own wavevectors.", "The remaining notes are on the crystal's structure and ground state.", "Without a U, the gap in r²SCAN of a compound with moments on an open d shell can be several times too narrow."]}, "run_times": {"this_property": ["Drawing of randomly displaced supercells: 2 s on 4 vCPUs (AMD EPYC).", "r²SCAN single point, 24 runs (spin-polarised): from 5 s (42 atoms, 21 k-points) to 10 s (70 atoms, 32 k-points) on one H100 GPU, summing to 2.5 min.", "r²SCAN single point, 53 runs (spin-polarised): from 65 s (56 atoms, 28 k-points) to 4.0 min (56 atoms, 24 k-points) on 16 vCPUs, summing to 1.9 h.", "r²SCAN single point, 13 runs (spin-polarised): from 3.5 min (42 atoms, 21 k-points) to 12 min (42 atoms, 3×3×3 k-mesh) on 4 vCPUs, summing to 98 min.", "PBEsol+U single point, 12 runs (14 atoms, spin-polarised): from 8 s (20 k-points, light settings) to 64 s (54 k-points) on 4 vCPUs, summing to 5.8 min.", "PBEsol+U single point (14 atoms, 325 k-points, spin-polarised): 20 s on 16 vCPUs (Intel Xeon).", "PBEsol+U search for the lowest filling of the orbitals, 2 runs (14 atoms, 16 k-points, spin-polarised, light settings): 10 to 11 s each on 4 vCPUs (Intel Xeon 6975P-C).", "PBEsol+U relaxation (14 atoms, 160 k-points, spin-polarised, 7 steps): 3.8 min on 4 vCPUs (Intel Xeon Platinum 8124M).", "PBEsol+U relaxation (14 atoms, 325 k-points, spin-polarised, 4 steps): 56 s on 16 vCPUs (Intel Xeon).", "PBEsol+U single point, 4 runs (14 atoms, 20 k-points, spin-polarised, light settings): 27 s to 2.3 min each on 4 vCPUs, summing to 4.7 min.", "PBEsol+U single point with band energies (14 atoms, 325 k-points, bands at 113 k-points, spin-polarised): 70 s on 16 vCPUs (Intel Xeon).", "phono3py and FourPhonon, phonon Boltzmann transport with three-phonon scattering and randomly sampled four-phonon processes, after a fit of force constants to given forces (14 atoms, 425 three-phonon q-points): 2.2 min on 16 vCPUs (AMD EPYC).", "Together these used 39 vCPU-hours and 2.5 min of an H100."]}}